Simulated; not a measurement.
{"material": "amorphous SiO₂/largely crystalline HfO₂ with an oxide layer of 50% Al and 50% Y", "family": "dipole layers between amorphous silica and largely crystalline hafnia", "design": {"dopant": "Y", "codopant": "Al", "share": 50}, "added_cations_1e14_per_cm2": {"Al": 3.63, "Y": 3.63}, "method": "Learned potentials made this structure. NEP89 quenched the two films, and PET-MAD relaxed them, and then, with every mass set to 25 u, melted the middle of the stack at 5000 K, held it at 3200 K for 4.5 ps, cooled it to 1400 K in 9 ps and then to 100 K, and relaxed it. r²SCAN at 500 eV (PAW, Γ point, dipole correction) then relaxed it for up to 12 steps, towards 0.12 eV/Å. Atoms tagged 0 stayed where the potentials put them, and those tagged 2 moved as one body. The undoped stacks' and crystalline oxides' values were calculated beforehand in the DFT code, with the same PAW files. A threshold shift is the vacuum step of a blank, which is the same stack with a layer of HfO₂, less this stack's.", "check_against_measurements": "This method missed its check: for six elements, differences between mean shifts were 0.32 V off, where 0.25 was allowed and predicting no change gives 0.44. That supports a large change's direction, and not its size. The other quantities are unchecked. Measured with Al alone, in other stacks: +40 mV for each 10¹⁴/cm² (Suarez-Segovia et al., IEEE Electron Device Letters), and +0.12 V for 0.56 nm of its oxide (Zheng et al., IEEE Transactions on Electron Devices, 2022). Measured with Y alone, in other stacks: −0.14 V for 0.1 nm of its oxide, and −0.22 V for 0.7 nm (Zheng et al., IEEE Transactions on Electron Devices, 2022).", "limits": "There is no silicon channel, gate metal or fixed charge, and the layer was put at the interface by hand. The potentials have no explicit long-range electrostatics. PET-MAD's energies favour large dipoles more than r²SCAN's do, so it probably exaggerates differences between layers. The slab's free faces can set its gap. The melt's height is fixed by an assumed volume for each oxide, which the added thickness mostly repeats.", "note": "This is one small glass. Its step scatters from glass to glass by 0.6 to 1.2 V, depending on the layer, so only the mean of many is a prediction. A state's shares are as the DFT code divides it among the atoms, and another division would give other shares.", "zero_of_the_shifts": "The blank only adds HfO₂ to HfO₂, which should shift nothing, yet its vacuum step lies 0.26 ± 0.05 V from that of the stack with no layer, for an unknown cause. So the zero of these shifts is unsure by about that much, and those from the blank were mostly more negative than the measured ones. This layer's mean shift is negative from the blank and positive from the stack with no layer, so the calculation doesn't show which way it moves a threshold.", "threshold_shift_of_all_cells_V": {"mean": -0.181, "standard_error": 0.07, "cells": 128, "mean_from_the_stack_with_no_layer": 0.084}, "r2SCAN": {"vacuum_step_hafnia_less_silica_eV": -0.756, "slab_gap_eV": 4.503, "highest_filled_state_shares": {"O": 0.95, "Si": 0.0, "Hf": 0.04, "Al": 0.0, "Y": 0.0}, "lowest_empty_state_shares": {"O": 0.51, "Si": 0.05, "Hf": 0.39, "Al": 0.01, "Y": 0.04}, "threshold_shift_V": -0.94, "largest_force_left_eV_per_angstrom": 0.1, "dopants": {"Al": {"effective_coordination_number": 4.34, "oxygen_bond_angstrom": 1.815, "share_of_its_oxygens_on_Si": 0.19, "share_of_its_oxygens_on_Hf": 0.69}, "Y": {"effective_coordination_number": 4.95, "oxygen_bond_angstrom": 2.261, "share_of_its_oxygens_on_Si": 0.11, "share_of_its_oxygens_on_Hf": 0.78}}, "Si_O_Si_bridges": 44, "oxygens_on_one_Si": 8, "O_O_bonds": 0}, "structure_from_the_learned_potentials": {"cell_angstrom": [10.5, 10.5, 29.0], "elements": "O O O O O Si Si O O O O O O O Si O O Si O O O Si Si Si Si O O Si O O O Si O Si O O O O O O O Si O O O Si O Si O O Si Si O O Si O Si O O Si Si O O O Si O Si O O Si O Si O O O O Hf Hf O Hf Hf O O O O O O O O Hf O O Hf Hf O Hf O Hf Hf O O O Hf O Hf Hf O Hf O Hf O O O O Hf O Hf Hf O Hf O Hf O Hf O O O O O O O O O O O O O O O Hf Hf Hf O O Al O O O Al Y Y Y Y O O O O Al O O O O O Al", "tags": "00010000110000011110000101110100111110010010011010111110110100111001111021121221221111122221212221111121122211212212122211121112221211222121211211111111111111111111", "positions_angstrom": [[8.595, 2.858, 5.308], [7.49, 2.323, 7.619], [4.572, 2.184, 7.903], [6.922, 10.086, 16.639], [8.938, 7.068, 8.56], [7.246, 3.088, 6.21], [4.482, 1.883, 6.314], [7.182, 4.684, 6.492], [7.81, 3.039, 11.78], [4.512, 0.296, 9.664], [0.291, 10.341, 7.973], [3.583, 8.041, 5.856], [9.866, 8.601, 6.267], [5.073, 6.066, 6.421], [10.054, 2.414, 5.911], [9.968, 4.421, 11.676], [1.961, 4.674, 11.972], [4.565, 1.9, 9.521], [3.391, 2.616, 10.425], [5.875, 2.416, 5.63], [7.478, 7.368, 6.458], [3.532, 6.531, 6.46], [8.811, 2.454, 8.541], [4.702, 7.897, 11.806], [6.568, 6.095, 6.995], [8.74, 3.774, 9.423], [2.407, 9.817, 10.753], [7.454, 1.09, 16.336], [2.935, 6.519, 7.981], [3.512, 5.066, 10.003], [10.207, 0.818, 5.573], [3.209, 9.513, 6.444], [4.421, 3.927, 12.502], [10.1, 8.472, 11.67], [0.702, 9.184, 12.596], [3.287, 8.181, 12.586], [9.059, 1.16, 9.472], [2.65, 5.409, 5.647], [6.499, 6.269, 8.616], [5.972, 2.27, 10.245], [4.184, 0.282, 6.069], [2.167, 3.931, 6.188], [0.962, 5.565, 9.689], [8.343, 9.506, 8.085], [10.048, 2.59, 7.521], [7.668, 6.797, 9.601], [5.969, 1.679, 12.987], [9.527, 10.202, 8.983], [7.901, 5.718, 10.802], [0.786, 3.398, 5.484], [3.388, 4.05, 11.295], [2.287, 9.476, 12.363], [9.952, 9.249, 10.241], [4.397, 8.244, 10.237], [0.664, 5.428, 11.28], [2.064, 4.099, 7.822], [3.562, 9.509, 9.618], [5.347, 6.502, 12.221], [1.741, 9.798, 5.849], [8.543, 4.216, 10.952], [8.673, 8.107, 7.291], [3.147, 9.31, 8.046], [0.118, 6.925, 11.659], [5.917, 8.897, 12.43], [7.29, 9.198, 11.591], [3.262, 2.797, 5.783], [2.335, 5.307, 8.893], [7.248, 8.211, 10.292], [7.383, 0.282, 11.316], [6.752, 1.783, 11.595], [8.631, 8.67, 12.399], [0.245, 10.005, 6.383], [3.898, 2.754, 23.625], [2.474, 2.44, 19.47], [10.036, 3.635, 15.617], [1.457, 2.753, 23.686], [9.074, 0.915, 19.493], [2.606, 4.502, 23.26], [9.106, 8.002, 21.671], [0.884, 6.056, 18.118], [0.018, 6.252, 22.161], [9.147, 9.757, 23.621], [4.909, 6.296, 20.078], [7.041, 8.1, 18.197], [7.376, 4.722, 17.83], [8.822, 0.886, 15.458], [1.673, 6.14, 16.159], [9.146, 2.756, 23.624], [6.705, 2.754, 23.678], [2.605, 1.002, 23.259], [6.386, 1.005, 21.86], [10.208, 6.378, 19.954], [7.852, 4.504, 23.252], [3.491, 4.338, 19.497], [1.456, 9.75, 23.684], [0.019, 2.754, 22.155], [9.109, 1.01, 21.668], [1.035, 9.88, 17.866], [3.872, 0.925, 19.618], [10.095, 4.356, 18.171], [4.96, 2.8, 20.021], [2.513, 9.981, 19.364], [2.605, 8.001, 23.261], [1.696, 7.988, 18.132], [5.412, 3.206, 14.167], [5.267, 6.254, 22.151], [6.382, 4.505, 21.861], [7.853, 8.003, 23.253], [4.897, 7.09, 15.18], [6.284, 2.872, 18.339], [3.858, 1.005, 21.674], [3.84, 3.336, 15.225], [6.706, 6.255, 23.677], [3.899, 9.757, 23.631], [8.838, 8.071, 19.393], [3.857, 8.008, 21.674], [3.368, 7.989, 19.575], [7.855, 1.005, 23.251], [1.134, 1.003, 21.87], [0.021, 9.752, 22.154], [7.637, 2.913, 19.815], [8.743, 4.608, 19.629], [5.428, 0.955, 18.315], [5.268, 2.754, 22.152], [1.272, 1.769, 15.285], [2.754, 10.041, 16.555], [8.02, 1.674, 17.775], [1.132, 4.505, 21.874], [1.458, 6.252, 23.692], [3.901, 6.254, 23.628], [10.353, 9.835, 20.045], [6.706, 9.755, 23.679], [9.488, 9.536, 17.922], [4.988, 9.54, 19.898], [9.103, 4.51, 21.669], [3.854, 4.508, 21.671], [9.147, 6.253, 23.632], [7.664, 10.01, 19.695], [1.134, 7.998, 21.872], [6.293, 6.593, 14.03], [5.267, 9.755, 22.155], [6.059, 6.328, 18.481], [6.43, 2.286, 15.955], [6.383, 8.005, 21.862], [1.854, 0.14, 15.131], [8.022, 7.082, 14.971], [6.703, 4.74, 14.544], [7.638, 6.316, 19.821], [10.18, 1.92, 15.985], [1.907, 3.981, 15.565], [8.666, 5.208, 16.124], [8.878, 8.868, 15.979], [3.138, 7.824, 16.148], [2.418, 6.086, 19.589], [2.63, 10.457, 13.578], [4.411, 7.603, 17.924], [0.247, 1.482, 17.768], [0.872, 2.943, 18.677], [10.269, 2.693, 20.063], [9.54, 6.945, 17.441], [1.992, 4.168, 17.876], [0.494, 9.582, 15.765], [4.908, 4.5, 18.106], [6.331, 9.791, 18.49]]}, "structure_after_r2SCAN": {"cell_angstrom": [10.5, 10.5, 29.0], "elements": "O O O O O Si Si O O O O O O O Si O O Si O O O Si Si Si Si O O Si O O O Si O Si O O O O O O O Si O O O Si O Si O O Si Si O O Si O Si O O Si Si O O O Si O Si O O Si O Si O O O O Hf Hf O Hf Hf O O O O O O O O Hf O O Hf Hf O Hf O Hf Hf O O O Hf O Hf Hf O Hf O Hf O O O O Hf O Hf Hf O Hf O Hf O Hf O O O O O O O O O O O O O O O Hf Hf Hf O O Al O O O Al Y Y Y Y O O O O Al O O O O O Al", "tags": "00010000110000011110000101110100111110010010011010111110110100111001111021121221221111122221212221111121122211212212122211121112221211222121211211111111111111111111", "positions_angstrom": [[8.595, 2.858, 5.308], [7.49, 2.323, 7.619], [4.572, 2.184, 7.903], [6.791, 10.187, 16.148], [8.938, 7.068, 8.56], [7.246, 3.088, 6.21], [4.482, 1.883, 6.314], [7.182, 4.684, 6.492], [7.804, 3.017, 11.772], [4.534, 0.327, 9.666], [0.291, 10.341, 7.973], [3.583, 8.041, 5.856], [9.866, 8.601, 6.267], [5.073, 6.066, 6.421], [10.054, 2.414, 5.911], [9.96, 4.428, 11.667], [1.951, 4.692, 11.966], [4.564, 1.926, 9.51], [3.354, 2.63, 10.374], [5.875, 2.416, 5.63], [7.478, 7.368, 6.458], [3.532, 6.531, 6.46], [8.811, 2.454, 8.541], [4.672, 7.911, 11.69], [6.568, 6.095, 6.995], [8.746, 3.774, 9.424], [2.38, 9.856, 10.652], [7.337, 1.179, 15.911], [2.935, 6.519, 7.981], [3.51, 5.088, 9.975], [10.207, 0.818, 5.573], [3.209, 9.513, 6.444], [4.454, 3.988, 12.349], [10.109, 8.5, 11.656], [0.733, 9.218, 12.538], [3.263, 8.209, 12.476], [9.059, 1.159, 9.472], [2.65, 5.409, 5.647], [6.499, 6.269, 8.616], [5.977, 2.313, 10.202], [4.184, 0.282, 6.069], [2.167, 3.931, 6.188], [0.96, 5.575, 9.688], [8.343, 9.506, 8.085], [10.048, 2.59, 7.521], [7.671, 6.786, 9.601], [5.855, 1.657, 12.89], [9.527, 10.202, 8.983], [7.899, 5.708, 10.802], [0.786, 3.398, 5.484], [3.364, 4.064, 11.229], [2.298, 9.529, 12.251], [9.957, 9.24, 10.22], [4.416, 8.296, 10.143], [0.643, 5.446, 11.271], [2.064, 4.099, 7.822], [3.572, 9.56, 9.575], [5.241, 6.473, 11.991], [1.741, 9.798, 5.849], [8.53, 4.202, 10.954], [8.673, 8.107, 7.291], [3.147, 9.31, 8.046], [0.096, 6.939, 11.663], [5.917, 8.828, 12.406], [7.291, 9.2, 11.583], [3.262, 2.797, 5.783], [2.335, 5.307, 8.893], [7.282, 8.2, 10.301], [7.338, 0.276, 11.284], [6.719, 1.785, 11.561], [8.66, 8.758, 12.406], [0.245, 10.005, 6.383], [3.666, 2.908, 23.102], [2.253, 2.581, 18.927], [9.917, 3.791, 15.09], [1.224, 2.908, 23.163], [8.842, 1.068, 19.02], [2.373, 4.657, 22.737], [8.874, 8.157, 21.148], [0.691, 6.228, 17.63], [-0.215, 6.406, 21.638], [8.914, 9.912, 23.099], [4.686, 6.423, 19.551], [6.801, 8.244, 17.722], [7.171, 4.841, 17.35], [8.666, 1.06, 14.972], [1.478, 6.333, 15.661], [8.914, 2.911, 23.101], [6.472, 2.909, 23.156], [2.372, 1.157, 22.736], [6.153, 1.16, 21.338], [9.982, 6.519, 19.442], [7.619, 4.659, 22.73], [3.278, 4.489, 18.979], [1.224, 9.905, 23.162], [-0.213, 2.909, 21.633], [8.876, 1.165, 21.145], [0.82, 10.059, 17.511], [3.644, 1.062, 19.08], [9.868, 4.526, 17.631], [4.724, 2.934, 19.498], [2.276, 10.095, 19.02], [2.373, 8.156, 22.739], [1.497, 8.153, 17.636], [5.29, 3.233, 14.025], [5.035, 6.409, 21.628], [6.149, 4.66, 21.339], [7.62, 8.158, 22.731], [4.728, 7.072, 14.973], [6.081, 3.006, 17.855], [3.626, 1.16, 21.151], [3.661, 3.385, 14.977], [6.473, 6.41, 23.154], [3.666, 9.912, 23.108], [8.591, 8.197, 18.872], [3.624, 8.163, 21.152], [3.136, 8.142, 19.098], [7.622, 1.16, 22.728], [0.901, 1.158, 21.347], [-0.212, 9.907, 21.632], [7.416, 3.052, 19.338], [8.521, 4.752, 19.114], [5.257, 1.074, 17.832], [5.035, 2.909, 21.63], [1.135, 1.951, 14.745], [2.628, 10.334, 16.331], [7.877, 1.793, 17.329], [0.899, 4.66, 21.351], [1.226, 6.406, 23.169], [3.669, 6.409, 23.105], [10.168, 10.023, 19.521], [6.474, 9.91, 23.156], [9.275, 9.685, 17.426], [4.776, 9.695, 19.397], [8.87, 4.665, 21.146], [3.622, 4.663, 21.149], [8.914, 6.408, 23.11], [7.459, 10.14, 19.21], [0.901, 8.153, 21.35], [6.133, 6.605, 13.816], [5.035, 9.91, 21.633], [5.82, 6.472, 17.947], [6.261, 2.368, 15.654], [6.151, 8.16, 21.34], [1.8, 0.367, 14.861], [7.86, 7.176, 14.604], [6.594, 4.774, 14.326], [7.404, 6.45, 19.293], [10.049, 2.078, 15.454], [1.743, 4.183, 15.029], [8.547, 5.312, 15.709], [8.798, 8.992, 15.475], [2.918, 8.038, 15.697], [2.195, 6.237, 19.096], [2.717, 10.534, 13.406], [4.183, 7.796, 17.456], [0.087, 1.651, 17.222], [0.659, 3.106, 18.141], [10.056, 2.872, 19.528], [9.348, 7.128, 16.972], [1.772, 4.35, 17.375], [0.438, 9.753, 15.372], [4.693, 4.634, 17.593], [6.115, 9.921, 18.017]]}, "run_times": ["melt and quench of 2 cells with the learned potential PET-MAD, 64 runs (164 atoms): 1,967 to 5,320 s each on 4 vCPUs (AMD EPYC, Intel Xeon).", "r²SCAN relaxation, 128 runs (164 atoms): 101 to 835 s each on 16 vCPUs (AMD EPYC, Intel Xeon).", "HSE06 single point, 4 runs (164 atoms): 487 to 615 s each on 16 vCPUs (AMD EPYC)."]}